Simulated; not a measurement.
{"formula": "Fe2NiSi", "space_group": "P4/mmm", "property": "band gap", "method": {"name": "HSE06, without phonons or spin–orbit coupling", "program": "dft", "known_error": "In our tests HSE06 closed several narrow gaps, of up to 0.3 eV, and an optical one of 0.75 eV. A zero can also be false where the real crystal has a lower symmetry."}, "notes": ["The remaining notes are on the crystal's structure and ground state.", "r²SCAN puts the magnetic metals Cr, Fe and Co too low in energy beside many of their compounds, so one that has been made can seem unstable, most of all where that element is among its competing phases.", "r²SCAN can give a metal moments that are too large, or that the real one lacks, and can choose the wrong order."], "caution": "The crystal's structure or ground state is in some doubt; see the notes after the results.", "structure": {"cell": {"a": 3.443, "c": 3.781}, "sites": [["Fe", "2e", 0, 0.5, 0.5], ["Ni", "1a", 0, 0, 0], ["Si", "1c", 0.5, 0.5, 0]], "relaxed_in": "r²SCAN", "starting_structure": "a calculated one from the Alexandria database"}, "values": {"band_gap_eV": 0.0}, "ground_state": {"method": "r²SCAN", "program": "dft", "energy_above_hull_meV_per_atom": 51, "band_gap_eV": 0.0, "magnetic_order": "ferromagnetic"}, "notes_on_the_results": {"notes": ["Neither spin has a gap at the Fermi level in HSE06.", "The remaining notes are on the crystal's structure and ground state.", "Another structure of this formula, one from the Materials Project in space group F-43m, lies 37 meV per atom below the crystal."]}, "run_times": {"this_property": ["HSE06 single point with band energies (4 atoms, 384 k-points, bands at 5 k-points, spin-polarised): 24 s on 16 vCPUs (Intel Xeon).", "HSE06 single point (4 atoms, 384 k-points, spin-polarised): 17 s on 16 vCPUs (Intel Xeon).", "Together these used 11 vCPU-minutes."]}}